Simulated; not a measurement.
{"formula": "CsRbCa2Sb2", "space_group": "P4mm", "property": "Bader charges", "method": {"name": "r²SCAN+rVV10, with Bader's analysis of the density", "program": "our DFT code", "known_error": "In our tests on over 100 crystals, our DFT code's and VASP's mean charges of an element differed by 0.01 e in the median, and by about 0.3 e at most, in perchlorates, where our DFT code's match a calculation with all the electrons."}, "notes": ["A Bader charge is not an oxidation state: in a salt it's usually smaller, and in an alloy it also counts how the atoms share the space.", "Our own script averages the atoms' charges, and gives any maximum of the density on a bond between two like atoms of a non-metal or metalloid to those atoms.", "The values leave out spin–orbit coupling.", "The remaining notes are on the crystal's structure and ground state.", "The gap in r²SCAN+rVV10 is typically 20 to 30% too narrow, by our tests."], "values": {"mean_charges_e": {"Cs": 0.68, "Rb": 0.75, "Ca": 1.37, "Sb": -2.08}, "mean_basin_volumes_Å3": {"Cs": 44.4, "Rb": 34.7, "Ca": 16.8, "Sb": 67.2}}, "structure": {"cell": {"a": 5.386, "c": 8.591}, "sites": [["Cs", "1a", 0, 0, 0], ["Rb", "1b", 0.5, 0.5, 0.2697], ["Ca", "2c", 0.5, 0, 0.6333], ["Sb", "1a", 0, 0, 0.4424], ["Sb", "1b", 0.5, 0.5, 0.8256]], "relaxed_in": "r²SCAN+rVV10", "starting_structure": "a calculated one from the Open Quantum Materials Database"}, "ground_state": {"method": "r²SCAN+rVV10", "program": "our DFT code", "energy_above_hull_meV_per_atom": 4, "magnetic_order": "none"}, "run_times": {"this_property": ["Our DFT code, r²SCAN+rVV10 single point with Bader charges (6 atoms, 150 k-points): 24 s on 4 vCPUs (Intel Xeon)."]}}